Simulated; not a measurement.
{"material": "Au(001) on Pd₂Si(10−11) (Fe₂P structure)", "family": "metal films on silicides and a germanide", "design": {"metal": "Au(001)", "substrate": "Pd2Si(10-11)"}, "interface": "Au(001) on Pd₂Si(10−11) (Fe₂P structure)", "metal_structure": "fcc", "model": "A clean film on a clean face, at 0 K. It is strained to a common cell with at least six of its atoms to a layer, and never to a smaller one or a multiple of that, even where the two lattices match, so it usually meets the face at many different sites. The work of adhesion is the work to part them, or twice the metal's surface energy if that is less. The contact angle follows from it by the Young–Dupré equation.", "method": "r²SCAN+rVV10 with PAW at 450 eV, in the DFT code. The learned potential PET-MAD searched for the face's reconstruction and the film's placing, and DFT relaxed the lowest that it found, with the ceramic's lower half held and the film's outer layers rigid. There is no dipole correction. Each material's crystal and surface energy, and an insulator's band edges, were calculated once beforehand, and aren't among this design's timed runs.", "check_against_measurements": {"summary": "No measurement of wetting was found for these crystals, so the values are unchecked. On insulating oxides and halides, the same method's changes were 0.73 J/m² off, against 0.84 for predicting none.", "properties": {}}, "work_of_adhesion_J_per_m2": 2.37, "work_to_part_J_per_m2": 2.37, "work_to_part_before_sides_relax_J_per_m2": 2.69, "work_to_part_by_PET_MAD_J_per_m2": 1.9, "given_back_as_sides_relax_J_per_m2": {"film": 0.24, "ceramic": 0.09}, "contact_angle_degrees": 46, "metal_surface_energy_J_per_m2": 1.39, "ceramic_surface_energy_mean_of_both_faces_J_per_m2": 1.93, "first_layer_above_highest_ceramic_atom_angstrom": 1.68, "first_layer_to_nearest_ceramic_atom": {"Au–Pd": {"least_angstrom": 2.6, "mean_angstrom": 2.76, "film_atoms": 10, "film_atoms_near_the_least": 10, "near_means_within_angstrom": 0.35}, "Au–Si": {"least_angstrom": 2.47, "mean_angstrom": 2.88, "film_atoms": 10, "film_atoms_near_the_least": 6, "near_means_within_angstrom": 0.35}}, "in_the_top_angstrom_of_a_cell_of_the_bare_face": "2 Pd and 2 Si", "area_angstrom2": 85.1, "film_principal_strains": [0.0162, -0.0035], "angle_as_laid_between_film_shortest_in_plane_bond_and_face_shortest_repeat_degrees": 27.0, "k_mesh": [4, 2, 1], "crystals": ["Pd₂Si is indexed in P-62m, with a = 6.460 Å, c = 3.479 Å, as DFT relaxed it. It started from the Crystallography Open Database's entry 9017376, which PET-MAD relaxed first."], "structure_relaxed_by_PET_MAD": {"cell_angstrom": [[2.844, 5.801, 0.0], [-11.831, 5.801, 0.0], [0.0, 0.0, 27.171]], "elements": ["Pd", "Pd", "Pd", "Pd", "Pd", "Pd", "Si", "Si", "Pd", "Pd", "Si", "Si", "Si", "Si", "Pd", "Pd", "Pd", "Pd", "Pd", "Pd", "Pd", "Pd", "Pd", "Pd", "Si", "Si", "Pd", "Pd", "Si", "Si", "Si", "Si", "Pd", "Pd", "Pd", "Pd", "Pd", "Pd", "Pd", "Pd", "Pd", "Pd", "Si", "Si", "Pd", "Pd", "Si", "Si", "Si", "Si", "Pd", "Pd", "Pd", "Pd", "Au", "Au", "Au", "Au", "Au", "Au", "Au", "Au", "Au", "Au", "Au", "Au", "Au", "Au", "Au", "Au", "Au", "Au", "Au", "Au", "Au", "Au", "Au", "Au", "Au", "Au", "Au", "Au", "Au", "Au", "Au", "Au", "Au", "Au", "Au", "Au", "Au", "Au", "Au", "Au"], "positions_angstrom": [[-0.403, 5.443, 5.5], [-7.74, 5.443, 5.5], [-2.739, 7.077, 5.825], [-10.076, 7.077, 5.825], [-1.003, 1.415, 6.166], [-5.497, 7.215, 6.166], [0.307, 3.374, 6.376], [-4.186, 9.175, 6.376], [-2.171, 3.888, 6.878], [-6.664, 9.688, 6.878], [-3.288, 1.673, 6.707], [-7.781, 7.474, 6.707], [-4.084, 5.615, 7.255], [-11.421, 5.615, 7.255], [-4.877, 3.381, 7.457], [-9.37, 9.181, 7.457], [0.723, 5.467, 8.05], [-6.614, 5.467, 8.05], [-1.99, 6.292, 8.306], [-9.328, 6.292, 8.306], [0.163, 2.124, 8.591], [-4.33, 7.925, 8.591], [-2.618, 2.236, 9.062], [-7.111, 8.036, 9.062], [-1.279, 4.225, 9.264], [-8.616, 4.225, 9.264], [-3.856, 4.656, 9.759], [-8.374, 10.549, 9.711], [-4.926, 2.451, 9.794], [-9.439, 8.28, 9.755], [-1.305, 0.615, 10.294], [-5.776, 6.358, 10.227], [0.727, 4.118, 10.56], [-6.596, 4.093, 10.559], [-0.941, 6.313, 10.988], [-8.358, 6.273, 10.942], [-3.657, 7.051, 11.125], [-11.03, 7.154, 11.202], [-1.539, 2.684, 11.805], [-5.981, 8.399, 11.647], [-4.271, 3.047, 12.183], [-8.672, 8.932, 12.006], [-2.842, 4.959, 12.116], [-10.29, 5.103, 12.171], [1.865, 5.575, 12.706], [-5.509, 5.507, 12.715], [0.834, 3.189, 12.885], [-3.777, 8.892, 12.875], [-0.082, 7.164, 13.385], [-7.329, 7.04, 13.157], [-0.792, 4.842, 13.395], [-8.234, 4.741, 13.288], [-2.794, 6.868, 13.649], [-9.735, 7.033, 13.634], [-8.109, 11.517, 15.544], [-7.433, 8.979, 14.677], [-4.882, 11.97, 15.532], [-10.902, 11.658, 15.423], [-8.072, 14.601, 15.396], [-13.686, 14.684, 15.323], [-13.78, 11.45, 15.817], [-10.932, 14.477, 15.132], [-16.489, 14.554, 15.303], [-13.791, 17.51, 15.399], [-6.511, 13.097, 17.503], [-6.398, 10.183, 17.363], [-6.347, 7.399, 17.552], [-9.439, 13.044, 17.533], [-9.353, 10.098, 17.538], [-12.487, 15.947, 17.619], [-12.315, 13.118, 17.545], [-12.253, 10.089, 17.598], [-15.352, 16.082, 17.485], [-15.264, 13.164, 17.535], [-7.93, 11.629, 19.621], [-7.885, 8.729, 19.621], [-4.995, 11.629, 19.621], [-10.865, 11.629, 19.621], [-7.976, 14.529, 19.621], [-13.845, 14.529, 19.621], [-13.8, 11.629, 19.621], [-10.91, 14.529, 19.621], [-16.78, 14.529, 19.621], [-13.891, 17.43, 19.621], [-6.485, 13.079, 21.671], [-6.44, 10.179, 21.671], [-6.394, 7.279, 21.671], [-9.42, 13.079, 21.671], [-9.375, 10.179, 21.671], [-12.401, 15.98, 21.671], [-12.355, 13.079, 21.671], [-12.31, 10.179, 21.671], [-15.336, 15.98, 21.671], [-15.29, 13.079, 21.671]]}, "structure_relaxed_by_DFT": {"cell_angstrom": [[2.844, 5.801, 0.0], [-11.831, 5.801, 0.0], [0.0, 0.0, 27.171]], "elements": ["Pd", "Pd", "Pd", "Pd", "Pd", "Pd", "Si", "Si", "Pd", "Pd", "Si", "Si", "Si", "Si", "Pd", "Pd", "Pd", "Pd", "Pd", "Pd", "Pd", "Pd", "Pd", "Pd", "Si", "Si", "Pd", "Pd", "Si", "Si", "Si", "Si", "Pd", "Pd", "Pd", "Pd", "Pd", "Pd", "Pd", "Pd", "Pd", "Pd", "Si", "Si", "Pd", "Pd", "Si", "Si", "Si", "Si", "Pd", "Pd", "Pd", "Pd", "Au", "Au", "Au", "Au", "Au", "Au", "Au", "Au", "Au", "Au", "Au", "Au", "Au", "Au", "Au", "Au", "Au", "Au", "Au", "Au", "Au", "Au", "Au", "Au", "Au", "Au", "Au", "Au", "Au", "Au", "Au", "Au", "Au", "Au", "Au", "Au", "Au", "Au", "Au", "Au"], "positions_angstrom": [[-0.403, 5.443, 5.5], [-7.74, 5.443, 5.5], [-2.739, 7.077, 5.825], [-10.076, 7.077, 5.825], [-1.003, 1.415, 6.166], [-5.497, 7.215, 6.166], [0.307, 3.374, 6.376], [-4.186, 9.175, 6.376], [-2.171, 3.888, 6.878], [-6.664, 9.688, 6.878], [-3.288, 1.673, 6.707], [-7.781, 7.474, 6.707], [-4.084, 5.615, 7.255], [-11.421, 5.615, 7.255], [-4.877, 3.381, 7.457], [-9.37, 9.181, 7.457], [0.723, 5.467, 8.05], [-6.614, 5.467, 8.05], [-1.99, 6.292, 8.306], [-9.328, 6.292, 8.306], [0.163, 2.124, 8.591], [-4.33, 7.925, 8.591], [-2.618, 2.236, 9.062], [-7.111, 8.036, 9.062], [-1.279, 4.225, 9.264], [-8.616, 4.225, 9.264], [-3.85, 4.654, 9.762], [-8.368, 10.548, 9.712], [-4.924, 2.453, 9.778], [-9.427, 8.288, 9.746], [-1.288, 0.624, 10.265], [-5.762, 6.353, 10.204], [0.743, 4.132, 10.525], [-6.594, 4.088, 10.527], [-0.935, 6.312, 10.972], [-8.331, 6.28, 10.949], [-3.647, 7.048, 11.101], [-11.019, 7.172, 11.175], [-1.533, 2.743, 11.758], [-5.985, 8.368, 11.649], [-4.298, 3.047, 12.178], [-8.684, 8.942, 12.012], [-2.866, 4.964, 12.108], [-10.312, 5.119, 12.119], [1.83, 5.608, 12.641], [-5.575, 5.527, 12.669], [0.795, 3.221, 12.851], [-3.814, 8.912, 12.83], [-0.046, 7.192, 13.314], [-7.373, 7.046, 13.141], [-0.818, 4.89, 13.385], [-8.309, 4.717, 13.307], [-2.894, 6.866, 13.636], [-9.772, 7.042, 13.609], [-8.118, 11.494, 15.492], [-7.482, 8.939, 14.721], [-4.904, 11.961, 15.497], [-10.9, 11.712, 15.355], [-8.023, 14.665, 15.34], [-13.682, 14.65, 15.248], [-13.794, 11.471, 15.767], [-10.914, 14.514, 15.08], [-16.512, 14.494, 15.257], [-13.836, 17.455, 15.354], [-6.529, 13.109, 17.42], [-6.397, 10.18, 17.283], [-6.348, 7.394, 17.467], [-9.441, 13.074, 17.409], [-9.362, 10.118, 17.467], [-12.499, 15.944, 17.519], [-12.312, 13.132, 17.443], [-12.25, 10.106, 17.502], [-15.365, 16.062, 17.387], [-15.274, 13.154, 17.451], [-7.931, 11.636, 19.471], [-7.886, 8.736, 19.471], [-4.996, 11.636, 19.471], [-10.866, 11.636, 19.471], [-7.977, 14.536, 19.471], [-13.847, 14.536, 19.471], [-13.801, 11.636, 19.471], [-10.912, 14.536, 19.471], [-16.782, 14.536, 19.471], [-13.892, 17.436, 19.471], [-6.487, 13.086, 21.522], [-6.441, 10.186, 21.522], [-6.396, 7.286, 21.522], [-9.422, 13.086, 21.522], [-9.376, 10.186, 21.522], [-12.402, 15.986, 21.522], [-12.356, 13.086, 21.522], [-12.311, 10.186, 21.522], [-15.337, 15.986, 21.522], [-15.291, 13.086, 21.522]]}, "run_times": ["search of a film's placings with PET-MAD (94 atoms): 81 s on 16 vCPUs (AMD EPYC).", "r²SCAN+rVV10 relaxation of a slab, 5 runs (40 to 94 atoms): 35 to 430 s each on 16 vCPUs (AMD EPYC, Intel Xeon)."]}